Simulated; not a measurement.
{"formula": "GaS", "space_group": "R-3m", "property": "infrared spectrum", "method": {"name": "r²SCAN+rVV10, from the harmonic vibrations at Γ and the Born charges, with the response to a field in r²SCAN", "program": "dft", "known_error": "In our tests of r²SCAN on 200 measured infrared and Raman lines of 41 crystals, half of the frequencies were within 1.6% and nine in ten within 7%, soft ones worst, but no intensity was compared with a measurement."}, "notes": ["By symmetry, the optical modes are 2A1g + 2Eg, seen in Raman spectra alone; and A2u + Eu, seen in infrared spectra alone.", "The lines are at their harmonic, transverse frequencies. Stability away from Γ wasn't calculated. Intensities are areas, averaged over directions and for a mole of the formula as it's written. A relative one has the largest as 100, and is null where symmetry forbids the line. Brackets give the direction of the field that is absorbed. Only the main shares of the kinetic energy are given. A line with no motion named may still stretch bonds.", "The remaining notes are on the crystal's structure and ground state.", "A real form can lie above another if it is made at high pressure or temperature. DFT can also misrank two forms, as r²SCAN puts rutile above anatase, and hcp Co above bcc.", "The gap in r²SCAN+rVV10 is typically 20 to 30% too narrow, by our tests."], "values": {"infrared_active_lines": 2, "strongest_line_cm-1": 293, "its_intensity_km_per_mol": 470, "total_intensity_km_per_mol": 512, "highest_polar_longitudinal_frequency_cm-1": 360, "lines": [{"frequency_cm-1": 76, "symmetry": "Eg", "relative_intensity": null, "raman_active": true, "kinetic_energy": "Ga 72%, S 28%"}, {"frequency_cm-1": 188, "symmetry": "A1g", "relative_intensity": null, "raman_active": true, "kinetic_energy": "S 53%, Ga 47%"}, {"frequency_cm-1": 290, "symmetry": "Eg", "relative_intensity": null, "raman_active": true, "kinetic_energy": "S 72%, Ga 28%", "motion": "stretches Ga–S"}, {"frequency_cm-1": 293, "symmetry": "Eu (⊥ c)", "relative_intensity": 100, "raman_active": false, "kinetic_energy": "S 69%, Ga 31%", "motion": "stretches Ga–S"}, {"frequency_cm-1": 321, "symmetry": "A2u (∥ c)", "relative_intensity": 9, "raman_active": false, "kinetic_energy": "S 69%, Ga 31%"}, {"frequency_cm-1": 366, "symmetry": "A1g", "relative_intensity": null, "raman_active": true, "kinetic_energy": "Ga 53%, S 47%"}]}, "structure": {"cell": {"a": 3.588, "c": 23.256}, "sites": [["Ga", "6c", 0, 0, 0.0523], ["S", "6c", 0, 0, 0.2351]], "relaxed_in": "r²SCAN+rVV10", "starting_structure": "a calculated one from the Materials Project"}, "ground_state": {"method": "r²SCAN+rVV10", "program": "dft", "energy_above_hull_meV_per_atom": 6, "magnetic_order": "none"}, "notes_on_the_results": {"notes": ["The Born charges, as means over directions and each element's atoms, are 1.86 for Ga and −1.86 for S.", "The remaining notes are on the crystal's structure and ground state.", "The crystal lies 6 meV per atom above another structure of this formula, a measured one (COD 9008966) in space group P6_3/mmc."]}, "run_times": {"this_property": ["r²SCAN+rVV10 finite-difference Γ-point phonons with their ground state (4 atoms, 242 k-points): 22 s on 16 vCPUs (AMD EPYC).", "r²SCAN DFPT permittivity and Born charges with their ground state (4 atoms, 242 k-points, 1,936-point k-mesh for the field's response in a reduced basis): 2.6 min on 16 vCPUs (AMD EPYC).", "Together these used 47 vCPU-minutes."]}}